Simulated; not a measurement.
{"material": "amorphous B₀.₈Ge₀.₂O₁.₆ on 4H-SiC", "family": "amorphous insulators on GaN and silicon carbide", "design": {"channel": "4H-SiC", "host": "B", "guest": "Ge", "share": 0.2, "nitrogen": 0}, "what": "band alignment of amorphous B₀.₈Ge₀.₂O₁.₆ on 4H-SiC(0001)", "method": "The line-up is the mean of 10 stacks in r²SCAN, and the insulator's edges are the median of 6 vibrating cells in dielectric-dependent PBE0. All were quenched with the learned potential PET-MAD. The channel's edges are HSE06's, with spin–orbit coupling. The code is our DFT code, but for the channel's lattice and spin–orbit shift and the permittivity, which are VASP's. The interfaces are abrupt, with no interlayer. A stack has a gap if r²SCAN gives it over 0.3 eV at its one k-point. The others are averaged in, and the barriers are unsound if they are the majority. The optical permittivity is from r²SCAN in VASP.", "check_against_measurements": {"summary": "Barriers for holes were compared with 18 photoemission values from three groups, mostly of simple oxides on GaN. A change of insulator within one group's values was 0.63 eV off, against 1.03 eV for predicting no change, but among the metal oxides alone it was hardly better than predicting no change. Barriers for electrons failed the same check (1.6 eV off, no better than no change), and oxynitrides, the interface's own dipole and the other properties are unchecked.", "properties": {"barrier for holes": {"bar": "missed, with an error in a change of 0.63 eV, where 0.5 was allowed and predicting no change gives 1.03", "least_change_taken_as_resolved": "0.65 eV"}}, "failed": {"barrier for electrons": "an error in a change of 1.63 eV, against a bar of 0.50 and 1.60 for predicting no change"}}, "known_limit": "Against 12 measured cases on GaN and SiC, ten of this method's conduction edges were within about 0.8 eV, as often high as low. MgO's was about 3 eV too low, and that of an oxide of Al and Ti 1.5 eV too high. So a change in the barrier for electrons between insulators was no better than predicting none.", "caveats": ["By our own rule, a cell is partly crystallised if its cations' strongest Bragg peak is over half a perfect crystal's. Glassy ones have 0.15 to 0.4 of it, and some lie between.", "The hybrid's gaps of these glasses can miss those of real films by about 2 eV either way. Silica's is 9.9 eV against a measured 8.9 (Afanas'ev and Stesmans, 2000), and MgO's barriers on GaN are 2.3 eV for holes and 0.1 for electrons, against a measured 1.2 and 2.8 (Supardan and colleagues, 2019)."], "percent_of_stacks_with_a_gap": 50.0, "channel_gap_ev": 3.137, "values": {"electron_barrier_ev": 2.729, "hole_barrier_ev": 3.581, "insulator_gap_ev": 9.447, "density_g_cm3": 2.044, "optical_permittivity": 2.059}, "standard_errors_of_sampling": {"electron_barrier_ev": 0.103, "hole_barrier_ev": 0.129, "insulator_gap_ev": 0.119, "density_g_cm3": 0.031, "optical_permittivity": 0.023}, "partly_crystallised_but_counted_with_the_rest": {"stacks": "0 of 10", "cells_of_the_glass": "0 of 6"}, "definitions": "The barrier for holes is the channel's valence edge less the insulator's, and that for electrons is the insulator's conduction edge less the channel's. By our own rule, the glass's valence edge passes over one filled level for every 20 anions, which in oxides usually puts it 0.2 to 0.7 eV under the highest, and with nitrogen can put it further. Its conduction edge passes over up to as many empty levels that are spread over fewer than ten atoms.", "run_times": ["r²SCAN and HSE06 on the channel's crystal in our DFT code (8 atoms): 8 s on 16 vCPUs (Intel Xeon).", "melt, quench and vibrations of the glass with PET-MAD, 6 runs (130 atoms): 2,185 to 4,788 s each on 4 vCPUs (AMD EPYC, Intel Xeon).", "r²SCAN relaxation of the glass in our DFT code, 6 runs (130 atoms): 280 to 979 s each on 16 vCPUs (AMD EPYC, Intel Xeon).", "levels of the glass in our DFT code, once with HSE06 and twice with dielectric-dependent PBE0, 6 runs (130 atoms): 328 to 1,250 s each on 16 vCPUs (AMD EPYC, Intel Xeon).", "melt and quench of the insulator on the channel with PET-MAD, 10 runs (297 atoms): 1,166 to 2,501 s each on 16 vCPUs (AMD EPYC, Intel Xeon).", "r²SCAN relaxation of the stack in our DFT code, 10 runs (393 atoms): 218 to 578 s each on 16 vCPUs (AMD EPYC, Intel Xeon)."]}